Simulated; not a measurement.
{"formula": "Na3Ni2RuO6", "space_group": "C2/m", "property": "effective masses", "method": {"name": "r²SCAN+U without spin–orbit coupling or phonons, as the bare bands' conductivity masses, averaged over each edge's carriers at 300 K", "program": "The DFT code and BoltzTraP2 26.3.1", "known_error": "We have no test on magnets, whose masses depend strongly on the functional and the U."}, "notes": ["A carrier's mass is the harmonic mean over directions.", "The distance to the next band is the least at one k-point, among the states within 0.1 eV of the edge.", "The moments are held in their order, which a real crystal may have lost at 300 K. Another order, even of nearly the same energy, can halve or double a heavy mass.", "Values are capped at 50 mₑ. A heavier mass is only rough, and the interpolation's noise can make it far too light.", "These masses can depend strongly on the U, and with the same U two codes differed by a quarter in one of our tests. Real carriers in such a crystal may hop as small polarons, which are left out.", "The remaining notes are on the crystal's structure and ground state.", "r²SCAN+U can choose the wrong magnetic order, or give one to a crystal that really has none."], "caution": "Some of these results are doubtful; see the notes after them.", "structure": {"cell": {"a": 5.261, "b": 9.111, "c": 5.539, "beta": 108.49}, "sites": [["Na", "2a", 0, 0, 0], ["Na", "4g", 0, 0.3277, 0], ["Ni", "4h", 0, 0.1664, 0.5], ["Ru", "2d", 0, 0.5, 0.5], ["O", "4i", 0.2518, 0, 0.7029], ["O", "8j", 0.2262, 0.3416, 0.7032]], "relaxed_in": "r²SCAN+U (U = 2.4 eV on Ni)", "starting_structure": "a calculated one from the Open Quantum Materials Database"}, "values": {"electron_mass_mₑ": 1.4, "electron_masses_by_direction_mₑ": {"along a": 0.95, "along b": 0.97, "normal to the ab plane": "over 50"}, "electron_density_of_states_mass_mₑ": 4.2, "effective_density_of_conduction_states_at_300_K_per_cm3": 2.1e+20, "distance_to_the_next_conduction_band_of_its_spin_eV": 0.47, "hole_mass_mₑ": 2.1, "hole_masses_by_direction_mₑ": {"along a": 1.4, "along b": 1.4, "normal to the ab plane": "over 50"}, "hole_density_of_states_mass_mₑ": 4.9, "effective_density_of_valence_states_at_300_K_per_cm3": 2.8e+20, "distance_to_the_next_valence_band_of_its_spin_eV": 0.23}, "ground_state": {"method": "r²SCAN+U", "program": "dft", "energy_above_hull_meV_per_atom": 0, "magnetic_order": "antiferromagnetic", "kind_of_order_is_decided_in_this_method": false}, "notes_on_the_results": {"notes": ["Electrons: 0.95 mₑ along a, 0.97 along b and 430 normal to the ab plane, with a harmonic mean of 1.43. Their density-of-states mass, with all bands and valleys, is 4.17 mₑ. At the edge's own wavevector, the next band of its spin lies 0.65 eV higher. Among the states within 0.1 eV of the edge, that vertical distance falls to about 0.47 eV.", "Holes: 1.38 mₑ along a, 1.44 along b and over 2300 normal to the ab plane, with a harmonic mean of 2.11. Their density-of-states mass, with all bands and valleys, is 4.95 mₑ. At the edge's own wavevector, the next band of its spin lies 0.50 eV lower. Among the states within 0.1 eV of the edge, that vertical distance falls to about 0.23 eV.", "The gap of these bands, 0.93 eV, is well under HSE06's, 1.85, but HSE06 can overstate the gaps of such compounds, so either may be the nearer.", "The magnetic cell is twice as large as the crystal's primitive cell. That folds the bands, so the next band can be the same one, brought from another wavevector.", "The remaining notes are on the crystal's structure and ground state.", "The magnetic order is undecided, since the lowest states are too close to rank with confidence.", "The crystal has moments on Ru, which has no U, and in our tests on such compounds the gap in r²SCAN+U was typically a third of HSE06's.", "The ground state leaves out spin–orbit coupling, which is strong on Ru, and can change or remove the moments, and with them the order and any gap."]}, "run_times": {"this_property": ["r²SCAN+U single point with band energies, 6 runs (24 atoms, 144 k-points, spin-polarised): from 19 s (bands at 1 k-point) to 2.4 min (bands at 320 k-points) on 16 vCPUs (Intel Xeon), summing to 7.3 min.", "BoltzTraP2, band interpolation and Boltzmann transport (24 atoms, 12 bands, 583 irreducible k-points): 8 s on 4 vCPUs (Intel Xeon).", "Together these used 2.0 vCPU-hours."]}}